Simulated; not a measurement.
{"formula": "CsUS3", "space_group": "Pm-3m", "property": "magnetic ground state among collinear orders", "method": {"name": "r²SCAN+rVV10", "program": "dft", "known_error": "On compounds of Ce, Yb and the actinides in our tests, it told rightly whether a magnet has a net moment or is an antiferromagnet in 29 of 41, and gave moments to 30 of 43 that have no magnetic order. Its competing phases and elements may have used any of our builds. Put on one zero, their energies agreed within 0.13 meV per atom in nine of ten, but about one magnetic run in fifty ended in another state."}, "notes": ["The moments are spins alone, and a site's is that within a sphere whose radius is about 0.4 of its atom's shortest bond.", "A partly filled 5f shell has several states in r²SCAN, and a calculation can end in one that is up to 0.1 eV per atom above the lowest, with another gap and another ranking of the magnetic orders.", "The moments on uranium are the spins alone, without the orbital moment, which opposes the spin and is usually as large or larger. The real moments on uranium, and their order, may be quite different, or they may vanish.", "r²SCAN puts the filled 5f levels of uranium too high and the empty ones too low, so the real gap may be much wider than r²SCAN's."], "caution": "Some of these results are doubtful; see the notes after them.", "structure": {"cell": {"a": 5.22}, "sites": [["Cs", "1a", 0, 0, 0], ["U", "1b", 0.5, 0.5, 0.5], ["S", "3c", 0, 0.5, 0.5]], "relaxed_in": "r²SCAN+rVV10", "starting_structure": "a calculated one from the Alexandria database"}, "values": {"magnetic_order": "antiferromagnetic", "net_moment_μB_per_formula_unit": 0.0, "site_moments_μB": {"U": [1.22, -1.22]}}, "ground_state": {"method": "r²SCAN+rVV10", "program": "dft", "energy_above_hull_meV_per_atom": 0}, "notes_on_the_results": {"notes": ["By their coarse meshes of k-points, the list's energies can be several meV off.", "Spins are opposed in all of the U–U pairs at 5.22 Å and in none at 7.38 Å. The spins form alternating (111) layers, 3.0 Å apart. The pairs that S bridges at over 140° are U–S–U at 5.22 Å (180°), all opposed.", "This is the lowest state found from nine collinear starts. The list's distances and energies, per U, are from rougher runs with fewer k-points, on the structure relaxed from parallel spins. With the full k-points, and relaxed only where that promised a gain, this state lies 302 meV per U below parallel spins. Relaxing this order promised next to no gain, so its structure is the one to which the parallel start relaxed. The list leaves out the state without moments, which lies at +357. In the list, the states at −24, −9.8 and 0 are metals.", "Parallel spins stay a metal, where this order has a gap. They may have missed a filling of the orbitals that would give them one too, so the difference between the two may not be a coupling of the spins.", "Its bands and formation energy have no values with spin–orbit coupling, since the further runs for that didn't find the crystal's gap again, even without the coupling.", "The sizes of their spin moments in μB with the coupling, and in brackets without it, are: U 1.11 (1.12)."]}}